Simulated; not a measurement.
{"formula": "La2RhIr", "space_group": "Amm2", "property": "Mössbauer parameters", "of": {"nucleus": "193Ir"}, "method": {"name": "r²SCAN", "program": "dft", "known_error": "These runs use's own PAW data, which differ from the ground state's."}, "notes": ["Spin–orbit coupling is left out, which can move the gradients at and beside Ir. In our tests it moved some heavy elements' by next to nothing, and Bi's in Bi₂Se₃ by over half."], "values": {"sites": {"Ir": {"isomer_shift_mm_per_s": 2.33, "quadrupole_splitting_mm_per_s": 2.82, "Vzz_1e21_V_per_m2": 18.1, "asymmetry": 0.27, "Vzz_axis": "along b"}}}, "structure": {"cell": {"a": 4.173, "b": 4.007, "c": 11.369}, "sites": [["La", "2a", 0, 0, 0], ["La", "2b", 0.5, 0, 0.2799], ["Rh", "2a", 0, 0, 0.7267], ["Ir", "2b", 0.5, 0, 0.5552]], "relaxed_in": "r²SCAN", "starting_structure": "a calculated one from the Alexandria database"}, "ground_state": {"method": "r²SCAN", "program": "dft", "energy_above_hull_meV_per_atom": 48, "magnetic_order": "none"}, "notes_on_the_results": {"notes": ["The parameters are for atoms at rest. Velocities are for the γ ray of 73 keV. The splitting has the sign of eQVzz, for the ground level's tabulated quadrupole moment Q of +751 mb (Stone, IAEA, INDC(NDS)-0833, 2021).", "By Löwdin's projections in the DFT code, Ir's d orbitals hold 8.18 electrons, and dxy + dx²−y² − (dxz + dyz)/2 − dz² is −0.05, with z along the axis of Vzz. These counts move charge from anions to cations, so they compare only between sites with like neighbours, and to about 0.03 electron. A positive imbalance makes Vzz more positive, but uneven p orbitals, which aren't counted, often outweigh it.", "The isomer shift is against Ir metal, from the density at the nucleus by a straight line that is fitted to the measured shifts of 7 sites. So few sites make the known error itself unsure, and five of them are complex ions, which we calculated in salts of our own choice.", "The remaining notes are on the crystal's structure and ground state.", "Another structure of this formula, one from Alexandria in space group P2_1/m, lies 6 meV per atom below the crystal."]}, "run_times": {"this_property": ["r²SCAN single point with electric field gradients (4 atoms, 11,172 k-points): 49 s on 16 vCPUs (Intel Xeon).", "r²SCAN single point with electric field gradients on a coarser k-mesh as a check (4 atoms, 4,200 k-points): 4.7 min on 4 vCPUs (Intel Xeon).", "r²SCAN single point (4 atoms, 2,160 k-points): 58 s on 4 vCPUs (AMD EPYC).", "Together these used 36 vCPU-minutes."]}}